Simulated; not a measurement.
{"material": "amorphous SiO₂/largely crystalline HfO₂ with an oxide layer of 75% Sn and 25% Nd", "family": "dipole layers between amorphous silica and largely crystalline hafnia", "design": {"dopant": "Sn", "codopant": "Nd", "share": 25}, "added_cations_1e14_per_cm2": {"Nd": 1.81, "Sn": 5.44}, "method": "Learned potentials made this structure. NEP89 quenched the two films, and PET-MAD relaxed them, and then, with every mass set to 25 u, melted the middle of the stack at 5000 K, held it at 3200 K for 4.5 ps, cooled it to 1400 K in 9 ps and then to 100 K, and relaxed it. r²SCAN in our DFT code at 500 eV (PAW, Γ point, dipole correction) then relaxed it for up to 12 steps, towards 0.12 eV/Å. Atoms tagged 0 stayed where the potentials put them, and those tagged 2 moved as one body. The undoped stacks' and crystalline oxides' values were calculated beforehand in our DFT code, with the same PAW files. A threshold shift is the vacuum step of a blank, which is the same stack with a layer of HfO₂, less this stack's. The learned potential is poor for open 4f shells, so it melted La in place of Nd, and only the DFT relaxation tells the two apart. There Nd is trivalent, with its 4f electrons held in the core, so their levels are left out of the gap.", "check_against_measurements": "This method missed its check: for six elements, differences between mean shifts were 0.32 V off, where 0.25 was allowed and predicting no change gives 0.44. That supports a large change's direction, and not its size. The other quantities are unchecked. No measured shift was compared for Nd. No measured shift was compared for Sn.", "limits": "There is no silicon channel, gate metal or fixed charge, and the layer was put at the interface by hand. The potentials have no explicit long-range electrostatics. PET-MAD's energies favour large dipoles more than r²SCAN's do, so it probably exaggerates differences between layers. The slab's free faces can set its gap. The melt's height is fixed by an assumed volume for each oxide, which the added thickness mostly repeats.", "note": "This is one small glass. Its step scatters from glass to glass by 0.6 to 1.2 V, depending on the layer, so only the mean of many is a prediction. A state's shares are as our DFT code divides it among the atoms, and another division would give other shares.", "caution": "Some of these results are doubtful; see the notes after them.", "zero_of_the_shifts": "The blank only adds HfO₂ to HfO₂, which should shift nothing, yet its vacuum step lies 0.26 ± 0.05 V from that of the stack with no layer, for an unknown cause. So the zero of these shifts is unsure by about that much, and those from the blank were mostly more negative than the measured ones. This layer's mean shift is negative from the blank and positive from the stack with no layer, so the calculation doesn't show which way it moves a threshold.", "threshold_shift_of_all_cells_V": {"mean": -0.174, "standard_error": 0.07, "cells": 122, "mean_from_the_stack_with_no_layer": 0.072}, "r2SCAN": {"vacuum_step_hafnia_less_silica_eV": -0.313, "slab_gap_eV": 2.45, "highest_filled_state_shares": {"Si": 0.0, "O": 0.96, "Hf": 0.04, "Sn": 0.0, "Nd": 0.0}, "lowest_empty_state_shares": {"Si": 0.03, "O": 0.57, "Hf": 0.03, "Sn": 0.35, "Nd": 0.02}, "threshold_shift_V": -1.083, "largest_force_left_eV_per_angstrom": 0.101, "dopants": {"Nd": {"effective_coordination_number": 5.4, "oxygen_bond_angstrom": 2.417, "share_of_its_oxygens_on_Si": 0.2, "share_of_its_oxygens_on_Hf": 0.6}, "Sn": {"effective_coordination_number": 4.97, "oxygen_bond_angstrom": 2.028, "share_of_its_oxygens_on_Si": 0.35, "share_of_its_oxygens_on_Hf": 0.69}}, "Si_O_Si_bridges": 42, "oxygens_on_one_Si": 12, "O_O_bonds": 0}, "structure_from_the_learned_potentials": {"cell_angstrom": [10.5, 10.5, 29.0], "elements": "Si O O Si O O O O O O O O O O Si O O O O Si O Si O Si O O O Si O O Si O Si Si O O O O O Si O O Si Si Si Si Si O O O O O O Si Si O O O Si Si Si Si O O O O O O Si Si O O O O Hf O O Hf Hf O O Hf O O O O O Hf Hf O O Hf Hf O O Hf O O O O O Hf O O O Hf Hf Hf O O Hf O O O Hf O O O O O O O O Hf O Hf Hf Hf Hf O O O O O O O O Hf Hf Hf Hf O O O O O Sn O Sn O O O Nd O Sn O O Sn O O O O Sn Sn Nd O O", "tags": "10011111001101001000000010101101100110010001010000011001001111001111100122122122222111111222112121112121222112121222112211221121211122121222111111111111111111111111111", "positions_angstrom": [[5.644, 5.319, 9.885], [6.033, 1.217, 6.278], [3.886, 8.082, 8.594], [4.794, 3.45, 12.2], [0.606, 2.202, 11.472], [8.561, 7.039, 12.06], [9.939, 0.678, 9.756], [7.239, 5.293, 10.36], [4.447, 2.524, 8.005], [1.002, 2.716, 5.241], [1.81, 4.338, 10.987], [6.015, 2.418, 12.516], [8.086, 0.843, 7.964], [1.598, 8.106, 9.827], [3.244, 1.565, 8.534], [6.092, 9.52, 7.81], [4.749, 4.564, 13.368], [9.304, 9.105, 8.013], [6.905, 5.936, 6.007], [1.547, 9.244, 5.845], [5.449, 5.414, 8.257], [9.769, 4.477, 8.474], [0.288, 3.91, 7.374], [2.596, 6.413, 5.968], [3.495, 7.697, 17.278], [10.462, 9.365, 5.566], [8.035, 9.511, 10.289], [6.982, 0.121, 6.98], [7.511, 5.03, 13.121], [4.973, 4.042, 10.677], [2.14, 1.703, 5.856], [9.637, 4.781, 11.656], [4.79, 8.017, 11.304], [4.805, 9.402, 8.781], [7.857, 9.764, 5.912], [9.404, 3.219, 9.425], [3.282, 8.096, 11.851], [8.753, 5.523, 7.784], [1.642, 5.239, 5.37], [2.112, 2.773, 11.21], [5.622, 3.816, 6.106], [9.032, 7.354, 5.949], [8.516, 5.862, 6.22], [7.477, 1.742, 12.746], [4.952, 2.414, 6.454], [9.754, 2.076, 10.538], [9.152, 8.893, 6.378], [4.192, 6.049, 5.949], [2.104, 0.169, 5.304], [2.278, 7.878, 5.263], [9.487, 4.816, 5.359], [2.731, 1.959, 9.979], [8.16, 8.432, 14.192], [5.515, 5.344, 6.621], [2.284, 7.912, 8.345], [5.166, 9.318, 10.357], [2.138, 6.531, 7.523], [2.01, 1.713, 7.492], [8.806, 10.25, 9.057], [1.686, 8.066, 11.487], [0.531, 5.338, 10.958], [8.146, 5.474, 11.682], [3.814, 0.082, 8.372], [1.738, 9.137, 7.449], [0.098, 5.537, 9.428], [8.142, 2.286, 14.175], [4.974, 6.624, 10.508], [7.288, 0.176, 12.92], [3.897, 7.224, 15.739], [0.465, 4.179, 5.784], [3.65, 2.209, 5.507], [5.901, 8.059, 12.461], [7.236, 10.176, 23.692], [1.989, 3.165, 23.71], [4.858, 6.457, 18.396], [1.989, 10.169, 23.698], [4.432, 6.662, 23.759], [7.318, 8.532, 19.521], [5.861, 3.165, 22.218], [9.676, 3.169, 23.756], [7.236, 3.172, 23.686], [0.616, 10.17, 22.226], [9.678, 6.672, 23.75], [3.711, 4.726, 18.164], [4.644, 5.803, 15.994], [3.336, 6.733, 19.717], [1.236, 1.93, 17.868], [4.302, 9.748, 17.168], [7.578, 4.921, 19.641], [1.988, 6.672, 23.708], [4.432, 3.16, 23.754], [0.618, 3.171, 22.235], [2.266, 4.904, 19.619], [7.281, 6.212, 15.495], [10.001, 4.92, 21.94], [1.981, 8.423, 19.576], [2.025, 8.417, 21.746], [1.057, 10.205, 20.131], [6.126, 10.205, 20.127], [10.296, 7.131, 15.418], [7.273, 8.419, 21.741], [8.738, 6.468, 14.227], [9.999, 8.421, 21.934], [0.686, 1.214, 14.645], [2.028, 4.922, 21.753], [8.531, 8.42, 23.323], [3.28, 1.412, 23.331], [7.549, 1.203, 19.727], [0.812, 6.561, 20.061], [7.274, 4.927, 21.737], [2.318, 1.249, 19.419], [4.432, 10.162, 23.756], [8.305, 7.994, 17.573], [9.678, 10.17, 23.749], [8.528, 1.42, 23.32], [7.272, 1.42, 21.734], [9.069, 5.079, 18.186], [8.529, 6.842, 19.923], [10.0, 1.423, 21.936], [4.745, 1.413, 21.934], [3.284, 9.877, 18.971], [6.056, 6.641, 20.044], [4.75, 4.916, 21.943], [3.28, 8.412, 23.332], [8.689, 2.987, 19.569], [4.991, 3.118, 18.506], [8.528, 4.92, 23.323], [7.183, 8.809, 16.058], [5.862, 10.166, 22.224], [0.826, 3.402, 20.025], [4.982, 8.356, 15.373], [6.139, 3.19, 20.15], [2.025, 1.424, 21.746], [4.748, 8.414, 21.941], [1.01, 5.126, 17.745], [7.238, 6.671, 23.702], [5.867, 8.407, 17.947], [0.619, 6.67, 22.231], [5.867, 6.666, 22.228], [3.284, 4.913, 23.336], [10.206, 3.333, 18.309], [3.951, 1.452, 17.742], [6.222, 4.858, 18.166], [0.783, 8.204, 17.98], [6.676, 1.831, 18.038], [2.465, 6.947, 14.989], [9.889, 6.904, 18.44], [9.14, 2.63, 16.625], [6.001, 4.814, 14.878], [8.492, 2.106, 11.55], [5.872, 3.042, 15.777], [1.51, 3.714, 15.353], [2.822, 1.915, 15.743], [2.766, 10.122, 15.893], [7.642, 8.912, 12.167], [1.008, 6.606, 11.81], [8.579, 10.097, 19.399], [10.08, 2.808, 14.858], [0.963, 9.071, 12.517], [9.901, 4.782, 14.627], [8.403, 10.394, 16.021], [5.896, 0.041, 16.167], [1.095, 5.619, 15.734], [7.316, 1.57, 16.151], [0.766, 9.347, 14.838], [3.318, 2.675, 12.325], [3.395, 2.962, 19.834]]}, "structure_after_r2SCAN": {"cell_angstrom": [10.5, 10.5, 29.0], "elements": "Si O O Si O O O O O O O O O O Si O O O O Si O Si O Si O O O Si O O Si O Si Si O O O O O Si O O Si Si Si Si Si O O O O O O Si Si O O O Si Si Si Si O O O O O O Si Si O O O O Hf O O Hf Hf O O Hf O O O O O Hf Hf O O Hf Hf O O Hf O O O O O Hf O O O Hf Hf Hf O O Hf O O O Hf O O O O O O O O Hf O Hf Hf Hf Hf O O O O O O O O Hf Hf Hf Hf O O O O O Sn O Sn O O O Nd O Sn O O Sn O O O O Sn Sn Nd O O", "tags": "10011111001101001000000010101101100110010001010000011001001111001111100122122122222111111222112121112121222112121222112211221121211122121222111111111111111111111111111", "positions_angstrom": [[5.608, 5.325, 9.862], [6.033, 1.217, 6.278], [3.886, 8.082, 8.594], [4.728, 3.56, 12.092], [0.552, 2.251, 11.436], [8.552, 7.11, 11.817], [10.068, 0.68, 9.629], [7.193, 5.201, 10.321], [4.447, 2.524, 8.005], [1.002, 2.716, 5.241], [1.793, 4.357, 10.96], [5.986, 2.57, 12.311], [8.086, 0.843, 7.964], [1.6, 8.086, 9.824], [3.244, 1.565, 8.534], [6.092, 9.52, 7.81], [4.715, 4.744, 13.167], [9.304, 9.105, 8.013], [6.905, 5.936, 6.007], [1.547, 9.244, 5.845], [5.449, 5.414, 8.257], [9.769, 4.477, 8.474], [0.288, 3.91, 7.374], [2.596, 6.413, 5.968], [3.59, 8.232, 16.824], [10.462, 9.365, 5.566], [8.036, 9.625, 10.196], [6.982, 0.121, 6.98], [7.52, 5.193, 13.047], [4.814, 4.077, 10.545], [2.14, 1.703, 5.856], [9.608, 4.785, 11.599], [4.809, 8.032, 11.299], [4.805, 9.402, 8.781], [7.857, 9.764, 5.912], [9.391, 3.212, 9.367], [3.298, 8.1, 11.822], [8.753, 5.523, 7.784], [1.642, 5.239, 5.37], [2.084, 2.792, 11.194], [5.622, 3.816, 6.106], [9.032, 7.354, 5.949], [8.516, 5.862, 6.22], [7.387, 1.789, 12.487], [4.952, 2.414, 6.454], [9.768, 2.048, 10.428], [9.152, 8.893, 6.378], [4.192, 6.049, 5.949], [2.104, 0.169, 5.304], [2.278, 7.878, 5.263], [9.487, 4.816, 5.359], [2.71, 1.953, 9.98], [8.513, 8.789, 13.812], [5.515, 5.344, 6.621], [2.284, 7.912, 8.345], [5.184, 9.337, 10.351], [2.138, 6.531, 7.523], [2.01, 1.713, 7.492], [8.868, 10.297, 9.0], [1.686, 8.102, 11.496], [0.521, 5.367, 10.947], [8.135, 5.533, 11.581], [3.814, 0.082, 8.372], [1.738, 9.137, 7.449], [0.096, 5.549, 9.412], [8.212, 2.466, 13.754], [5.012, 6.657, 10.485], [7.037, 0.261, 12.746], [3.914, 7.781, 15.259], [0.465, 4.179, 5.784], [3.65, 2.209, 5.507], [5.975, 8.056, 12.406], [7.45, 10.663, 23.036], [2.202, 3.652, 23.054], [5.049, 6.956, 17.819], [2.202, 10.656, 23.042], [4.645, 7.149, 23.103], [7.544, 9.003, 18.918], [6.074, 3.652, 21.562], [9.889, 3.656, 23.1], [7.449, 3.659, 23.03], [0.829, 10.657, 21.57], [9.891, 7.159, 23.094], [3.97, 5.213, 17.584], [4.671, 6.363, 15.49], [3.55, 7.186, 19.155], [1.441, 2.384, 17.204], [4.452, 10.286, 16.627], [7.8, 5.403, 18.99], [2.202, 7.159, 23.052], [4.646, 3.647, 23.098], [0.831, 3.658, 21.579], [2.511, 5.348, 18.989], [7.255, 6.81, 15.082], [10.215, 5.407, 21.284], [2.199, 8.904, 18.908], [2.238, 8.904, 21.09], [1.259, 10.678, 19.466], [6.384, 10.684, 19.48], [10.378, 7.363, 15.234], [7.486, 8.906, 21.085], [8.848, 6.77, 13.992], [10.213, 8.908, 21.278], [0.774, 1.522, 14.23], [2.241, 5.409, 21.097], [8.744, 8.907, 22.667], [3.494, 1.899, 22.675], [7.853, 1.645, 19.138], [1.022, 7.062, 19.333], [7.488, 5.414, 21.081], [2.521, 1.743, 18.811], [4.645, 10.649, 23.1], [8.462, 8.456, 16.993], [9.891, 10.657, 23.093], [8.741, 1.907, 22.664], [7.485, 1.908, 21.078], [9.334, 5.551, 17.542], [8.766, 7.31, 19.288], [10.214, 1.91, 21.28], [4.958, 1.9, 21.279], [3.535, 10.382, 18.469], [6.289, 7.132, 19.405], [4.963, 5.403, 21.288], [3.494, 8.899, 22.676], [8.902, 3.478, 18.954], [5.232, 3.587, 17.844], [8.741, 5.407, 22.667], [7.259, 9.232, 15.548], [6.076, 10.653, 21.568], [1.062, 3.812, 19.395], [4.996, 8.899, 14.865], [6.352, 3.736, 19.494], [2.238, 1.912, 21.09], [4.962, 8.901, 21.285], [1.323, 5.401, 17.113], [7.451, 7.158, 23.046], [6.036, 8.909, 17.344], [0.832, 7.158, 21.576], [6.08, 7.153, 21.573], [3.497, 5.4, 22.68], [10.427, 3.789, 17.705], [4.12, 1.912, 17.107], [6.462, 5.377, 17.494], [0.923, 8.792, 17.294], [6.865, 2.216, 17.523], [2.474, 7.447, 14.56], [10.078, 7.411, 17.758], [9.31, 2.976, 16.11], [6.041, 5.259, 14.571], [8.402, 1.953, 11.258], [5.998, 3.509, 15.478], [1.669, 4.1, 14.492], [2.863, 2.281, 15.187], [2.809, 10.53, 15.452], [7.639, 9.035, 12.0], [0.998, 6.623, 11.827], [8.852, 10.534, 18.8], [10.189, 3.117, 14.31], [0.949, 9.142, 12.449], [9.922, 5.08, 14.342], [8.577, 10.751, 15.578], [6.05, 0.52, 15.568], [1.286, 5.916, 15.158], [7.496, 1.955, 15.685], [0.703, 9.697, 14.792], [3.29, 2.718, 12.32], [3.619, 3.434, 19.184]]}, "notes_on_the_results": {"known_limit": "Where our DFT code holds a lanthanide's 4f shell in the core, it uses pslibrary's PAW files with an added f projector. That projector was set by agreement with VASP, so a repeat in VASP isn't wholly independent. "}, "run_times": ["melt and quench of 2 cells with the learned potential PET-MAD, 64 runs (167 atoms): 2,183 to 5,127 s each on 4 vCPUs (AMD EPYC, Intel Xeon).", "r²SCAN relaxation in our DFT code, 128 runs (167 atoms): 126 to 1,354 s each on 16 vCPUs (AMD EPYC, Intel Xeon).", "HSE06 single point in our DFT code, 3 runs (167 atoms): 932 to 1,155 s each on 16 vCPUs (Intel Xeon)."]}